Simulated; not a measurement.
{"formula": "Sn2P2S6", "space_group": "R-3", "property": "refractive index and optical absorption", "method": {"name": "r²SCAN+rVV10 by independent particles, moved to HSE06's gap, without excitons, local fields, phonons or spin–orbit coupling", "program": "dft", "known_error": "In our tests on 54 crystals with direct gaps over 1.2 eV, it missed the refractive index measured below the gap by 3% on average, while Abbe numbers were about a quarter too high, and absorption near the edge was often only half the measured."}, "notes": ["Local fields would lower the index and the absorption most for light polarised perpendicular to its layers. In our tests on four layered semiconductors, that index less the one within the layers was 0.2 to 0.6 too high, so a large birefringence may be half the real one, and a small one many times too small or of the wrong sign.", "The onsets share the error of HSE06's gap. In our tests on 150 semiconductors to which it gave 1 to 4 eV, HSE06 missed the measured gap by 0.3 eV on average, and was up to about 1 eV too narrow in ionic ones.", "Coordinates of k are in the reciprocal axes of the conventional cell.", "The remaining notes are on the crystal's structure and ground state.", "The gap in r²SCAN+rVV10 is typically 20 to 30% too narrow, by our tests."], "caution": "The crystal's structure or ground state is in some doubt; see the notes after the results.", "values": {"refractive_index_at_long_wavelengths": 2.82, "electronic_permittivity": 7.94, "refractive_index_at_589_nm": 3.17, "refractive_index_at_589_nm_by_polarisation": {"across c": 3.37, "along c": 2.75}, "birefringence_at_long_wavelengths": 0.442, "birefringence_at_589_nm": 0.623, "abbe_number": null, "onset_of_direct_absorption_at_1_per_μm_eV": 2.51, "onset_above_band_gap_eV": 0.42, "onset_of_direct_absorption_at_10_per_μm_eV": 2.61, "direct_absorption_at_589_nm_per_μm": 0, "efficiency_of_an_ideal_solar_cell_0.5_μm_thick_by_direct_absorption_percent": 10.8}, "measured": ["Measured on Sn2P2S6 (Pc): refractive index 2.8 (single crystal, at 1313 nm)."], "structure": {"cell": {"a": 6.586, "c": 19.21}, "sites": [["Sn", "6c", 0, 0, 0.1885], ["P", "6c", 0, 0, 0.4425], ["S", "18f", 0.0746, 0.3271, 0.5866]], "relaxed_in": "r²SCAN+rVV10", "starting_structure": "a calculated one from the Materials Project"}, "ground_state": {"method": "r²SCAN+rVV10", "program": "dft", "energy_above_hull_meV_per_atom": 65, "magnetic_order": "none"}, "notes_on_the_results": {"notes": ["Every transition is moved up by 0.44 eV, which makes the least direct gap 2.38 eV, as in HSE06. The band gap in HSE06 is 2.09 eV, and without phonons nothing is absorbed between the two.", "The transition across r²SCAN+rVV10's least direct gap, at the zone-boundary point k = (0, 0, 1.5), is weak: its Kane energy 2|p|²/m is 0.40 eV, as a mean over polarisations (0.00 across c and 1.2 along c). The first transition at that point whose mean Kane energy is 1 eV or more lies 1.44 eV higher.", "Some polarisation reaches 1 per μm at 2.41 eV, and at 2.52 eV all of them do, a spread of 0.11 eV. By axis, it is first reached at 2.52 eV across c and 2.41 eV along c.", "Up to 9 eV, the mean ε₂, smoothed, has peaks of 13 at 4.1 eV and 12 at 5.5 eV.", "The mean index rises by 0.6716 from 656 to 486 nm, for an Abbe number of 3.2, which doesn't count, since the crystal absorbs at or near those wavelengths.", "Sunlight (AM1.5G) offers 12.7 mA/cm² above the band gap of 2.09 eV, of which a film 500 nm thick on a mirror, with no reflection at its front, absorbs 6.6 by direct transitions. With only the radiative loss of a perfect absorber with that gap, a film's efficiency would be 10.8%.", "The remaining notes are on the crystal's structure and ground state.", "The crystal lies 65 meV per atom above another structure of this formula, a measured one (COD 7222638) in space group Pc."]}, "run_times": {"this_property": ["HSE06 single point with band energies (10 atoms, 50 k-points, bands at 5 k-points): 18 s on 16 vCPUs (AMD EPYC).", "r²SCAN+rVV10 single point with independent-particle optics, 2 runs (10 atoms, 81 k-points): 23 s (1 k-point for the optics, 18 empty bands) and 2.3 min (45 empty bands) on 4 vCPUs (AMD EPYC).", "Together these used 15 vCPU-minutes."]}}